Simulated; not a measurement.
{"formula": "AgInF4", "space_group": "Cmmm", "property": "spin–orbit splittings at the band edges", "method": {"name": "r²SCAN with spin–orbit coupling", "program": "dft", "known_error": "In our tests on 11 semiconductors with no atom heavier than tellurium, r²SCAN's split-off energies were typically 5% under the measured ones (in Carrier and Wei, arXiv:cond-mat/0403409), while its gaps are usually too narrow, and its spin splittings have had only one test against measurement (Sakano et al., arXiv:1205.3005)."}, "notes": ["The bands, and so the gap, were made self-consistent with spin–orbit coupling, with no atom moved.", "The crystal has an inversion, which with time reversal keeps every level twofold, so no band's spins are split.", "Coordinates of k are in the reciprocal axes of the conventional cell.", "The remaining notes are on the crystal's structure and ground state.", "r²SCAN puts Cu's and Ag's filled d levels too high, so such a compound's gap is typically 1 to 2 eV too narrow, and can close."], "values": {"r²SCAN_gap_without_the_coupling_eV": 1.44, "r²SCAN_gap_with_the_coupling_eV": 1.39, "valence_top_at": "near k = (0.01, 1, 0)", "conduction_bottom_at": "Γ", "valence_spin_splitting_meV": 0, "valence_spin_splitting_coefficient_α_eV_Å": 0, "conduction_spin_splitting_meV": 0, "conduction_spin_splitting_coefficient_α_eV_Å": 0}, "structure": {"cell": {"a": 7.474, "b": 7.681, "c": 3.363}, "sites": [["Ag", "2a", 0, 0, 0], ["In", "2c", 0.5, 0, 0.5], ["F", "4h", 0.2296, 0, 0.5], ["F", "4i", 0, 0.3277, 0]], "relaxed_in": "r²SCAN", "starting_structure": "a calculated one from the Alexandria database"}, "ground_state": {"method": "r²SCAN", "program": "dft", "energy_above_hull_meV_per_atom": 60, "magnetic_order": "none"}, "notes_on_the_results": {"notes": ["Without the coupling, neither edge is a threefold level that lies clear of the other bands, so no split-off energy is given.", "The remaining notes are on the crystal's structure and ground state.", "Another structure of this formula, one from OQMD in space group P2_1/c, lies 41 meV per atom below the crystal."]}, "run_times": {"this_property": ["r²SCAN+SOC single point with band energies (6 atoms, 90 k-points, with a search for the band edges over many further k-points): 5 s on 16 vCPUs (AMD EPYC)."]}}